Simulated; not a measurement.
{"formula": "LiUO2(AsO4)", "space_group": "P-1", "property": "electric field gradients and quadrupole couplings", "method": {"name": "r²SCAN", "program": "dft", "known_error": "In our tests on 74 crystals, 83 quadrupole couplings of various elements lay typically 10% from the measured ones, and within 25% four times in five, though small ones can be far off."}, "notes": ["The gradients are for atoms at rest. Vzz is the tensor's principal value of largest size. A coupling is the size of eQVzz/h, for the isotope's tabulated quadrupole moment Q (Stone, IAEA, INDC(NDS)-0833, 2021). A site's number counts its element's sites in the structure's order. The gradients are calculated with harder PAW data than usual, which can change the gradients at elements other than U by about a tenth.", "Spin–orbit coupling is left out, which can move the gradients at and beside U. In our tests it moved some heavy elements' by next to nothing, and Bi's in Bi₂Se₃ by over half.", "The remaining notes are on the crystal's structure and ground state.", "Where empty 5f levels set the gap, that in r²SCAN can be far narrower than a hybrid functional's, and we haven't tested it against measurement.", "With spin–orbit coupling a gap in r²SCAN is usually too narrow, so it needn't be nearer the real one than the gap without."], "caution": "Some of these results are doubtful; see the notes after them.", "values": {"sites": {"Li1": {"Vzz_1e21_V_per_m2": 0.091, "asymmetry": 0.42, "isotope": "7Li", "quadrupole_coupling_size_MHz": 0.088, "highest_NQR_line_MHz": 0.045}, "Li2": {"Vzz_1e21_V_per_m2": 0.075, "asymmetry": 0.45, "isotope": "7Li", "quadrupole_coupling_size_MHz": 0.073, "highest_NQR_line_MHz": 0.037}, "U1": {"Vzz_1e21_V_per_m2": 99.1, "asymmetry": 0.34, "Vzz_axis": "towards a neighbouring O"}, "U2": {"Vzz_1e21_V_per_m2": 84.1, "asymmetry": 0.66, "Vzz_axis": "towards a neighbouring O"}, "As1": {"Vzz_1e21_V_per_m2": 3.6, "asymmetry": 0.81, "isotope": "75As", "quadrupole_coupling_size_MHz": 27.1, "highest_NQR_line_MHz": 15.0}, "As2": {"Vzz_1e21_V_per_m2": -1.76, "asymmetry": 0.29, "isotope": "75As", "quadrupole_coupling_size_MHz": 13.2, "highest_NQR_line_MHz": 6.7}, "O1": {"Vzz_1e21_V_per_m2": 1.49, "asymmetry": 0.79, "isotope": "17O", "quadrupole_coupling_size_MHz": 0.92, "highest_NQR_line_MHz": 0.252}, "O2": {"Vzz_1e21_V_per_m2": 1.33, "asymmetry": 0.71, "isotope": "17O", "quadrupole_coupling_size_MHz": 0.824, "highest_NQR_line_MHz": 0.229}, "O3": {"Vzz_1e21_V_per_m2": 12.0, "asymmetry": 0.27, "isotope": "17O", "quadrupole_coupling_size_MHz": 7.44, "highest_NQR_line_MHz": 2.2}, "O4": {"Vzz_1e21_V_per_m2": 0.46, "asymmetry": 0.51, "isotope": "17O", "quadrupole_coupling_size_MHz": 0.285, "highest_NQR_line_MHz": 0.082}, "O5": {"Vzz_1e21_V_per_m2": -0.29, "asymmetry": 0.82, "isotope": "17O", "quadrupole_coupling_size_MHz": 0.177, "highest_NQR_line_MHz": 0.048}, "O6": {"Vzz_1e21_V_per_m2": 12.7, "asymmetry": 0.1, "isotope": "17O", "quadrupole_coupling_size_MHz": 7.87, "highest_NQR_line_MHz": 2.36}, "O7": {"Vzz_1e21_V_per_m2": 12.4, "asymmetry": 0.19, "isotope": "17O", "quadrupole_coupling_size_MHz": 7.7, "highest_NQR_line_MHz": 2.29}, "O8": {"Vzz_1e21_V_per_m2": 12.6, "asymmetry": 0.09, "isotope": "17O", "quadrupole_coupling_size_MHz": 7.81, "highest_NQR_line_MHz": 2.34}, "O9": {"Vzz_1e21_V_per_m2": 12.2, "asymmetry": 0.4, "isotope": "17O", "quadrupole_coupling_size_MHz": 7.57, "highest_NQR_line_MHz": 2.2}, "O10": {"Vzz_1e21_V_per_m2": 12.9, "asymmetry": 0.34, "isotope": "17O", "quadrupole_coupling_size_MHz": 8.0, "highest_NQR_line_MHz": 2.35}, "O11": {"Vzz_1e21_V_per_m2": 13.1, "asymmetry": 0.14, "isotope": "17O", "quadrupole_coupling_size_MHz": 8.13, "highest_NQR_line_MHz": 2.43}, "O12": {"Vzz_1e21_V_per_m2": 11.5, "asymmetry": 0.46, "isotope": "17O", "quadrupole_coupling_size_MHz": 7.13, "highest_NQR_line_MHz": 2.06}}}, "structure": {"cell": {"a": 5.13, "b": 10.116, "c": 11.156, "alpha": 65.22, "beta": 76.4, "gamma": 75.86}, "sites": [["Li", "2i", 0.0422, 0.4077, 0.208], ["Li", "2i", 0.0447, 0.8793, 0.267], ["U", "2i", -0.0017, 0.2212, 0.0198], ["U", "2i", 0.482, 0.2974, 0.4835], ["As", "2i", 0.432, 0.6071, 0.2301], ["As", "2i", 0.4337, 0.0837, 0.2832], ["O", "2i", 0.1573, 0.2726, 0.5878], ["O", "2i", 0.1894, 0.6826, 0.6168], ["O", "2i", 0.2157, 0.7583, 0.1514], ["O", "2i", 0.2259, 0.6192, 0.9646], ["O", "2i", 0.2275, 0.064, 0.0055], ["O", "2i", 0.2301, 0.2153, 0.1754], ["O", "2i", 0.2423, 0.9395, 0.7956], ["O", "2i", 0.2495, 0.3906, 0.8556], ["O", "2i", 0.3218, 0.4484, 0.2697], ["O", "2i", 0.3225, 0.9196, 0.3469], ["O", "2i", 0.4224, 0.1408, 0.4054], ["O", "2i", 0.4341, 0.5943, 0.3861]], "relaxed_in": "r²SCAN", "starting_structure": "a calculated one from the Materials Project"}, "ground_state": {"method": "r²SCAN", "program": "dft", "energy_above_hull_meV_per_atom": 0, "magnetic_order": "none"}, "notes_on_the_results": {"notes": ["Where the asymmetry is near 1, Vzz's sign and axis say little.", "The remaining notes are on the crystal's structure and ground state.", "The ground state's band edges weren't searched for again with spin–orbit coupling, so its gap with that may be too wide."]}, "run_times": {"this_property": ["r²SCAN single point with electric field gradients (36 atoms, 84 k-points, 800 eV cutoff): 90 s on 16 vCPUs (AMD EPYC)."]}}